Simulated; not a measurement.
{"formula": "CuInHfS3", "space_group": "Cmcm", "property": "effective masses", "method": {"name": "r²SCAN without spin–orbit coupling or phonons, as the bare bands' conductivity masses, averaged over each edge's carriers at 300 K", "program": "The DFT code and BoltzTraP2 26.3.1", "known_error": "In our tests against HSE06 with spin–orbit coupling, r²SCAN's mean masses were 8% off for the electrons of 12 semiconductors and 13% off for the holes of nine, which were mostly too light."}, "notes": ["A carrier's mass is the harmonic mean over directions.", "The distance to the next band is the least at one k-point, among the states within 0.1 eV of the edge.", "Coordinates of k are in the reciprocal axes of the conventional cell.", "The remaining notes are on the crystal's structure and ground state.", "r²SCAN puts Cu's and Ag's filled d levels too high, so such a compound's gap is typically 0.6 to 1.1 eV too narrow, and can close."], "caution": "Some of these results are doubtful; see the notes after them.", "structure": {"cell": {"a": 3.681, "b": 14.044, "c": 9.741}, "sites": [["Cu", "4c", 0, 0.4585, 0.25], ["In", "4c", 0, 0.7368, 0.25], ["Hf", "4a", 0, 0, 0], ["S", "4c", 0, 0.0606, 0.25], ["S", "8f", 0, 0.377, 0.0483]], "relaxed_in": "r²SCAN", "starting_structure": "a calculated one from the Alexandria database"}, "values": {"electron_mass_mₑ": 0.7, "electron_masses_by_direction_mₑ": {"along a": 0.29, "along c": 1.6, "along b": 3.7}, "electron_density_of_states_mass_mₑ": 1.1, "effective_density_of_conduction_states_at_300_K_per_cm3": 2.8e+19, "conduction_bottom_at": "Γ", "distance_to_the_next_conduction_band_eV": 0.05, "hole_mass_mₑ": 0.63, "hole_masses_by_direction_mₑ": {"along c": 0.46, "along b": 0.52, "along a": 1.5}, "hole_density_of_states_mass_mₑ": 1.1, "effective_density_of_valence_states_at_300_K_per_cm3": 2.9e+19, "valence_top_at": "Γ", "distance_to_the_next_valence_band_eV": 0.05}, "ground_state": {"method": "r²SCAN", "program": "dft", "energy_above_hull_meV_per_atom": 41, "magnetic_order": "none"}, "notes_on_the_results": {"notes": ["HSE06 puts the valence top near k = (0.06, 1, 0), so the holes' masses may differ from these."]}, "run_times": {"this_property": ["r²SCAN single point with band energies, 6 runs (12 atoms, 120 k-points): from 10 s (bands at 54 k-points) to 20 s (bands at 320 k-points) on 16 vCPUs (AMD EPYC), summing to 1.7 min.", "BoltzTraP2, band interpolation and Boltzmann transport (12 atoms, 6 bands, 743 irreducible k-points): 24 s on 4 vCPUs (AMD EPYC).", "Together these used 29 vCPU-minutes."]}}